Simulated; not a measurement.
{"formula": "U2Np3O10", "space_group": "P-1", "property": "orbital make-up of the electronic states", "method": {"name": "r²SCAN+U (U = 1 eV on uranium and 1 eV on Np), with Löwdin's projections of the states", "program": "dft", "known_error": "We haven't tested it with a U on an f shell, and without a U another choice of orbitals often changes a share by 10 to 60% of itself, and typically moves a centre by 0.1 eV, or by 0.3 for an early metal's d and 0.7 for a metal's p."}, "notes": ["The DFT code projects the states on free atoms' orbitals, made orthogonal by Löwdin's method, and our own script averages over energy, so counts and shares are approximate.", "A shell's centre is the mean energy of the middle 80% of its filled states, over all its element's atoms, and its marks are the means around their 10% and 90% points. Its count includes its share of the bonds, so a formally empty shell has one too.", "What a shell has below the lowest energy that is counted, as in the 2s bands of N, O and F, is left out, so its count can be short.", "Energies are from the valence-band top, and states are counted down to −12 eV. A shell may have gaps between its marks, so its centre is a mean and needn't be a level. Weight in a distant band can pull a mark far out, and the centre too.", "The U lowers the filled states of the shell that it acts on and raises the empty ones, so these figures depend on its size.", "In reality the 5f states of U and Np are much changed by spin–orbit coupling and by correlation, which are left out, so their figures are only a rough guide.", "The shares of the highest filled and the lowest empty state are means over any states that are degenerate with them. Those within 0.3 eV can differ, since a flatter band nearby can outweigh that state.", "The rest of the states lies in shells that aren't named, such as most elements' outer s, or in no orbital, as between the atoms. Most metals' empty p shells aren't projected on, so their neighbours' counts and shares take in part of that weight.", "The d shells of U and Np are wide enough to take in part of the neighbours' states, so their weight in the filled states can be too high.", "The remaining notes are on the crystal's structure and ground state.", "The ground state's moments on uranium and neptunium are the spins alone, without the orbital moments that spin–orbit coupling brings. The real moments on uranium and neptunium, and their order, may be quite different, or they may vanish.", "In our tests on UO₂, CeO₂ and CeF₃, the gap in r²SCAN+U was about 1 to 3 eV too narrow (against the measured gaps in Chen and Kaltsoyannis, J. Phys. Chem. C 126, 11426, 2022; Lukens et al., Chemical Science, 2023; and Itoh et al., Journal of Luminescence, 2009).", "r²SCAN+U can choose the wrong magnetic order, or give one to a crystal that really has none."], "caution": "The crystal's structure or ground state is in some doubt; see the notes after the results.", "structure": {"cell": {"a": 5.451, "b": 6.656, "c": 6.697, "alpha": 80.54, "beta": 66.03, "gamma": 66.19}, "sites": [["U", "2i", 0.4016, 0.3987, 0.8004], ["Np", "1a", 0, 0, 0], ["Np", "2i", 0.2009, 0.2003, 0.3996], ["O", "2i", 0.07, 0.305, 0.1015], ["O", "2i", 0.1448, 0.9108, 0.2971], ["O", "2i", 0.2495, 0.508, 0.4908], ["O", "2i", 0.349, 0.1044, 0.6987], ["O", "2i", 0.4262, 0.7014, 0.9015]], "relaxed_in": "r²SCAN+U (U = 1 eV on uranium and 1 eV on Np)", "starting_structure": "a guess, made by putting other elements into another crystal's structure, and relaxing or resizing it with learned potentials"}, "values": {"filled_shells": {"U 6d": {"electrons_per_atom": 1.4, "centre_eV": -5.16, "lower_mark_eV": -6.1, "upper_mark_eV": -3.6}, "U 5f": {"electrons_per_atom": 2.7, "centre_eV": -1.2, "lower_mark_eV": -4.3, "upper_mark_eV": -0.1}, "Np 6d": {"electrons_per_atom": 1.3, "centre_eV": -5.11, "lower_mark_eV": -6.1, "upper_mark_eV": -3.5}, "Np 5f": {"electrons_per_atom": 3.7, "centre_eV": -1.86, "lower_mark_eV": -4.2, "upper_mark_eV": -1.1}, "O 2p": {"electrons_per_atom": 4.7, "centre_eV": -4.19, "lower_mark_eV": -5.8, "upper_mark_eV": -2.8}}, "shares_within_0.3_eV_of_the_valence_band_top_percent": {"U 5f": 84, "O 2p": 8, "Np 5f": 5, "Np 6d": 1, "the rest": 1}, "shares_within_0.3_eV_of_the_conduction_band_bottom_percent": {"Np 5f": 86, "U 5f": 6, "O 2p": 4, "Np 6d": 2, "U 6d": 2, "the rest": 1}, "shares_of_the_highest_filled_state_percent": {"U 5f": 79, "O 2p": 12, "Np 5f": 7, "the rest": 2}, "shares_of_the_lowest_empty_state_percent": {"Np 5f": 89, "U 5f": 3, "U 6d": 3, "O 2p": 3, "Np 6d": 1, "the rest": 1}, "other_spins_edge_below_the_valence_band_top_eV": 2.48, "other_spins_edge_above_the_conduction_band_bottom_eV": 0.9, "top_and_bottom_have_opposite_spins": false}, "ground_state": {"method": "r²SCAN+U", "program": "dft", "energy_above_hull_meV_per_atom": 0, "magnetic_order": "ferromagnetic", "kind_of_order_is_decided_in_this_method": false}, "notes_on_the_results": {"notes": ["The remaining notes are on the crystal's structure and ground state.", "The crystal's relaxation began in space group C2/m with 15 atoms in the primitive cell, and didn't keep that symmetry.", "The magnetic order is undecided, since an order that lay near or below parallel spins in rougher runs has no final run on this structure.", "The electrons with a U may settle in several states, and this is the lowest that a search found in this cell. An order of f orbitals can distort a crystal far more here than it really does."]}, "run_times": {"this_property": ["r²SCAN+U single point with density of states (30 atoms, 100 k-points, 486-point k-mesh for the density of states, spin-polarised): 8.5 min on 16 vCPUs (Intel Xeon)."]}}